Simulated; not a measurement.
{"formula": "Hf2Pt2AlBi", "space_group": "I-42d", "property": "elastic stiffness", "method": {"name": "r²SCAN, from the stresses under strains of about 1% with the atoms relaxed, at 0 K", "program": "dft", "known_error": "In our tests of r²SCAN on semiconductors and insulators without moments, the bulk modulus was typically 6% from the measured one (167 crystals), and the shear modulus 4%, mostly too high (57)."}, "notes": ["The constants are the independent ones, in Voigt's notation, with x along a and y in the plane of a and b.", "The first three moduli are a polycrystal's, as Hill's means of Reuss's and Voigt's bounds, and they give the sound speeds and the Debye temperature. The hydrostatic bulk modulus is a single crystal's, in the limit of zero pressure. The minimum conductivity is Cahill's estimate of what vibrations alone would carry in the same solid fully disordered, at high temperature, and isn't the crystal's.", "An elastically stable crystal can still have unstable vibrations.", "The values leave out spin–orbit coupling.", "The remaining notes are on the crystal's structure and ground state.", "In an intermetallic compound, boride, carbide or silicide of a transition metal, the gap in r²SCAN can be too wide as well as too narrow.", "With spin–orbit coupling a gap in r²SCAN is usually too narrow, so it needn't be nearer the real one than the gap without."], "values": {"bulk_modulus_GPa": 141, "shear_modulus_GPa": 64.6, "young_modulus_GPa": 168, "poisson_ratio": 0.3, "elastically_stable": true, "elastic_constants_GPa": {"C11": 214, "C12": 107, "C13": 103, "C33": 214, "C44": 72.6, "C66": 71.4}, "density_g_per_cm3": 12.9, "hydrostatic_bulk_modulus_GPa": 141, "bulk_modulus_bounds_GPa": [141, 141], "shear_modulus_bounds_GPa": [64.0, 65.2], "universal_anisotropy_index": 0.1, "bulk_over_shear_modulus": 2.18, "young_moduli_along_x_y_z_GPa": [144, 144, 147], "linear_compressibilities_along_x_y_z_per_TPa": [2.34, 2.34, 2.42], "longitudinal_sound_speed_km_per_s": 4.2, "transverse_sound_speed_km_per_s": 2.24, "mean_sound_speed_km_per_s": 2.5, "debye_temperature_K": 269, "minimum_lattice_thermal_conductivity_W_per_m_K": 0.63}, "structure": {"cell": {"a": 6.335, "c": 12.632}, "sites": [["Hf", "8c", 0, 0, 0.245], ["Pt", "8d", 0.2301, 0.25, 0.125], ["Al", "4a", 0, 0, 0], ["Bi", "4b", 0, 0, 0.5]], "relaxed_in": "r²SCAN", "starting_structure": "a calculated one from the Open Quantum Materials Database"}, "ground_state": {"method": "r²SCAN", "program": "dft", "energy_above_hull_meV_per_atom": 0, "magnetic_order": "none"}, "run_times": {"this_property": ["r²SCAN relaxation in a fixed cell for the elastic constants, 5 runs (12 atoms, 200 k-points): from 13 s (1 step) to 38 s (4 steps) on 16 vCPUs (AMD EPYC), summing to 2.5 min."]}}